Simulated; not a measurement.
{"formula": "YbIn3", "space_group": "Pm-3m", "property": "relaxed structure and ground state", "method": {"name": "PBEsol", "program": "dft", "in_general": "The crystal is relaxed with density functional theory in a plane-wave PAW code, using PBEsol, a GGA functional, with spin. DFT starts from a learned potential's guess (PET-MAD or PET-OMat) where that lies near the starting structure, and from the starting structure too where the guess goes far. A few collinear magnetic orders are tried wherever a moment survives, and the relaxation keeps the starting symmetry unless such an order lowers it. All this is at 0 K, for perfectly ordered crystals, without zero-point energy, spin–orbit coupling, a Hubbard U or long-range dispersion forces.", "caveats": ["PBEsol puts Yb's filled 4f levels too high, which narrows the gap of a compound of divalent Yb or closes it, and its volume can be 10% too small."]}, "notes": ["PBEsol puts Yb's filled 4f levels too high, which narrows the gap of a compound of divalent Yb or closes it, and its volume can be 10% too small."], "structure": {"cell": {"a": 4.557}, "sites": [["Yb", "1a", 0, 0, 0], ["In", "3c", 0, 0.5, 0.5]], "relaxed_in": "PBEsol", "starting_structure": "a measured one from the Crystallography Open Database", "before_relaxation": {"space_group": "Pm-3m", "cell": {"a": 4.611}, "sites": [["Yb", "1a", 0, 0, 0], ["In", "3c", 0, 0.5, 0.5]]}}, "values": {"volume_Å3_per_atom": 23.65, "density_g_per_cm3": 9.08, "formation_energy_eV_per_atom": -0.423, "band_gap_eV": 0.0, "magnetic_order": "none"}, "measured": ["Measured at an unlisted temperature: a = 4.611 Å (Buschow et al., Journal of Chemical Physics 50, 137, 1969; COD 1537967). The relaxed volume is 3.5% smaller."], "notes_on_the_results": {"notes": ["Relaxed YbIn₃: space group Pm-3m, 4 atoms in the primitive cell, 23.65 Å³ per atom, 9.08 g/cm³", "Neighbours: Yb has 12 In at 3.22 Å [cuboctahedron]. In has 4 Yb at 3.22 Å and 8 In at 3.22 Å [cuboctahedron].", "Formation energy: −0.423 eV per atom, from fcc Yb (space group Fm-3m) and tetragonal In (space group I4/mmm).", "Magnetism: no moments. No lower state came from starting with parallel or opposed spins.", "Band gap (PBEsol): none, so it is a metal. The density of states at the Fermi level, averaged over about 0.1 eV, is 0.43 per eV per atom."]}, "run_times": {"this_calculation": ["PBEsol single point, 8 runs: from 1 s (4 atoms, 500 k-points, light settings) to 47 s (8 atoms, 250 k-points, spin-polarised, light settings) on 4 vCPUs, summing to 89 s.", "PBEsol relaxation, 2 runs (4 atoms): 6 s (500 k-points, 4 steps) and 12 s (2,916 k-points, 3 steps) on 4 vCPUs (AMD EPYC).", "PBEsol single point with band energies (4 atoms, 500 k-points, bands at 91 k-points): 3 s on 4 vCPUs (AMD EPYC).", "Together these used 7.3 vCPU-minutes."]}}